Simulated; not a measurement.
{"formula": "Ce6Si4S17", "space_group": "P-1", "property": "a calculation that gave no result", "of": "relaxed structure and ground state", "method": {"name": "HSEsol", "program": "dft", "in_general": "The crystal is relaxed with density functional theory in a plane-wave PAW code, using HSEsol, a hybrid of PBEsol with a quarter of exact exchange at short range, with spin. DFT starts from a learned potential's guess (PET-MAD or PET-OMat) where that lies near the starting structure, and from the starting structure too where the guess goes far. A few collinear magnetic orders are tried wherever a moment survives, and the relaxation keeps the starting symmetry unless such an order lowers it. All this is at 0 K, for perfectly ordered crystals, without zero-point energy, spin–orbit coupling, a Hubbard U or long-range dispersion forces. Here r²SCAN relaxes each crystal first and searches its magnetic orders. HSEsol then relaxes it again on a coarser k-mesh, and its energy is corrected to the usual mesh by the change that r²SCAN shows between the two. In HSE06, where we tested it, that leaves an error of about 2 meV per atom in an insulator, and up to 20 in a metal. Where both functionals give a crystal no moments and a gap of over 0.15 eV, and r²SCAN shows that the coarser mesh displaces its structure, that is corrected in the same way."}, "notes": ["Its times may leave out other runs that it had begun."], "structure": {"relaxed_in": null, "starting_structure": "a measured one from the Crystallography Open Database", "before_relaxation": {"space_group": "P-1", "cell": {"a": 8.958, "b": 10.002, "c": 14.265, "alpha": 82.19, "beta": 86.89, "gamma": 89.51}, "sites": [["Ce", "2i", 0.0225, 0.2687, 0.4591], ["Ce", "2i", 0.0816, 0.5789, 0.1666], ["Ce", "2i", 0.1061, 0.8846, 0.8183], ["Ce", "2i", 0.3303, 0.9135, 0.3421], ["Ce", "2i", 0.372, 0.569, 0.6733], ["Ce", "2i", 0.4467, 0.2395, 0.0006], ["Si", "2i", 0.2311, 0.9382, 0.0987], ["Si", "2i", 0.25, 0, 0.5846], ["Si", "2i", 0.2513, 0.559, 0.9227], ["Si", "2i", 0.2735, 0.5567, 0.3949], ["S", "2i", 0.0097, 0.8719, 0.1133], ["S", "2i", 0.0137, 0.9964, 0.6229], ["S", "2i", 0.0422, 0.6473, 0.9524], ["S", "2i", 0.0718, 0.6453, 0.721], ["S", "2i", 0.1059, 0.7, 0.346], ["S", "2i", 0.1841, 0.4821, 0.5327], ["S", "2i", 0.2477, 0.1134, 0.1681], ["S", "2i", 0.2585, 0.3851, 0.8502], ["S", "2i", 0.2946, 0.8095, 0.5402], ["S", "2i", 0.2972, 0.4107, 0.3047], ["S", "2i", 0.3117, 0.1351, 0.4627], ["S", "2i", 0.3215, 0.9808, 0.9572], ["S", "2i", 0.3407, 0.5015, 0.0567], ["S", "2i", 0.3555, 0.0297, 0.7074], ["S", "2i", 0.3674, 0.7844, 0.1666], ["S", "2i", 0.3855, 0.7114, 0.8395], ["S", "2i", 0.4818, 0.652, 0.3981]]}}, "notes_on_the_results": {"notes": ["The electrons did not reach self-consistency."]}, "run_times": {"this_calculation": ["The learned potential PET-MAD, first guess at the structure, which DFT may not use (54 atoms): 14 s on 4 vCPUs (Intel Xeon).", "r²SCAN single point, 92 runs (54 atoms): from 20 min to 2.4 h (both of those: 12 k-points, spin-polarised, light settings) on 16 vCPUs, summing to 73 h.", "r²SCAN single point, 4 runs (54 atoms, 32 k-points, spin-polarised): 44 min to 2.2 h each on 32 vCPUs, summing to 4.6 h.", "r²SCAN relaxation, with its SCF unconverged (54 atoms, 18 k-points, spin-polarised): 8.0 min on 16 vCPUs (AMD EPYC).", "r²SCAN relaxation (54 atoms, 18 k-points, spin-polarised, 9 steps): 2.2 h on 32 vCPUs (Intel Xeon).", "r²SCAN single point, with its SCF unconverged, 9 runs (54 atoms): from 7.1 min (12 k-points, spin-polarised, light settings) to 63 min (12 k-points, light settings) on 16 vCPUs, summing to 3.8 h.", "HSEsol single point, with its SCF unconverged, 6 runs (54 atoms, 4 k-points, spin-polarised): 2.8 to 12 min each on 32 vCPUs, summing to 46 min.", "PBEsol+U single point, with its SCF unconverged, 5 runs (54 atoms, 4 k-points, spin-polarised): 8.3 to 49 min each on 16 vCPUs, summing to 2.4 h.", "PBEsol+U single point, 2 runs (54 atoms, 4 k-points, spin-polarised): 97 s to 41 min each on 16 vCPUs (Intel Xeon).", "PBEsol+U search for the lowest filling of the orbitals (54 atoms, 4 k-points, spin-polarised, light settings): 27 min on 16 vCPUs (Intel Xeon).", "HSEsol single point (54 atoms, 4 k-points, spin-polarised): 77 min on 32 vCPUs (AMD EPYC).", "Together these used 1569 vCPU-hours."]}}